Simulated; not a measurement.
{"formula": "Sr3LaCu4O8", "space_group": "Pmc2_1", "property": "orbital make-up of the electronic states", "method": {"name": "r²SCAN+U (U = 3 eV on Cu), with Löwdin's projections of the states", "program": "our DFT code", "known_error": "In our tests on eleven compounds of Cr to Ni, VASP's U, which acts on other orbitals than our DFT code's, gave the d states 1 to 9 points more of the valence edge, in one made the lowest empty state another band's, and moved the d states' centre up by up to 0.4 eV and the anion's p down by up to 0.6 in the five where those were compared, while another choice of orbitals often changes a share by 10 to 60% of itself."}, "notes": ["Our DFT code projects the states on free atoms' orbitals, made orthogonal by Löwdin's method, and our own script averages over energy, so counts and shares are approximate.", "A shell's centre is the mean energy of the middle 80% of its filled states, over all its element's atoms, and its marks are the means around their 10% and 90% points. Its count includes its share of the bonds, so a formally empty shell has one too.", "What a shell has below the lowest energy that is counted, as in the 2s bands of N, O and F, is left out, so its count can be short.", "Energies are from the valence-band top, and states are counted down to −12 eV. A shell may have gaps between its marks, so its centre is a mean and needn't be a level. Weight in a distant band can pull a mark far out, and the centre too.", "The U lowers the filled states of the shell that it acts on and raises the empty ones, so these figures depend on its size.", "The shares of the highest filled and the lowest empty state are means over any states that are degenerate with them. Those within 0.3 eV can differ, since a flatter band nearby can outweigh that state.", "The rest of the states lies in shells that aren't named, such as most elements' outer s, or in no orbital, as between the atoms. Most metals' empty p shells aren't projected on, so their neighbours' counts and shares take in part of that weight.", "The empty d shell of Sr is projected on for the shares, and not for the counts.", "The d shells of Sr and La are wide enough to take in part of the neighbours' states, so their weight in the filled states can be too high.", "The f shell of La is empty in the free atom, so its count is mixed in from other states, and its weight in the filled states depends much on the projection.", "The remaining notes are on the crystal's structure and ground state.", "In our tests on ten oxides and oxychlorides of divalent Cu, the gap in r²SCAN with a U missed measured ones by 0.4 eV on average, and was from 1.0 too narrow to 0.4 too wide.", "r²SCAN+U can choose the wrong magnetic order, or give one to a crystal that really has none."], "caution": "The crystal's structure or ground state is in some doubt; see the notes after the results.", "structure": {"cell": {"a": 3.655, "b": 10.967, "c": 11.083}, "sites": [["Sr", "2a", 0, 0.0047, 0], ["Sr", "2a", 0, 0.2195, 0.27], ["Sr", "2a", 0, 0.489, 0.0626], ["La", "2a", 0, 0.284, 0.7924], ["Cu", "2b", 0.5, 0.0339, 0.7454], ["Cu", "2b", 0.5, 0.2482, 0.5291], ["Cu", "2b", 0.5, 0.2474, 0.0328], ["Cu", "2b", 0.5, 0.4656, 0.3108], ["O", "2a", 0, 0.07, 0.7217], ["O", "2a", 0, 0.463, 0.3254], ["O", "2b", 0.5, 0.106, 0.1325], ["O", "2b", 0.5, 0.1357, 0.4111], ["O", "2b", 0.5, 0.1514, 0.8861], ["O", "2b", 0.5, 0.3543, 0.1688], ["O", "2b", 0.5, 0.357, 0.6529], ["O", "2b", 0.5, 0.3859, 0.9253]], "relaxed_in": "r²SCAN+U (U = 3 eV on Cu)", "starting_structure": "a calculated one from the Materials Project"}, "values": {"filled_shells": {"La 5d": {"electrons_per_atom": 1.2, "centre_eV": -3.22, "lower_mark_eV": -5.4, "upper_mark_eV": -1.4}, "La 4f": {"electrons_per_atom": 0.2, "centre_eV": -2.26, "lower_mark_eV": -4.6, "upper_mark_eV": -0.8}, "Cu 3d": {"electrons_per_atom": 9.3, "centre_eV": -3.56, "lower_mark_eV": -5.4, "upper_mark_eV": -1.3}, "O 2p": {"electrons_per_atom": 5.2, "centre_eV": -2.68, "lower_mark_eV": -5.3, "upper_mark_eV": -0.9}}, "shares_within_0.3_eV_of_the_valence_band_top_percent": {"O 2p": 66, "Cu 3d": 27, "Sr 4d": 2, "La 5d": 1, "the rest": 5}, "shares_within_0.3_eV_of_the_conduction_band_bottom_percent": {"Cu 3d": 57, "O 2p": 25, "Sr 4d": 2, "La 5d": 1, "the rest": 14}, "shares_of_the_highest_filled_state_percent": {"O 2p": 72, "Cu 3d": 23, "Sr 4d": 1, "the rest": 3}, "shares_of_the_lowest_empty_state_percent": {"Cu 3d": 58, "O 2p": 17, "Sr 4d": 3, "La 5d": 1, "La 4f": 1, "the rest": 20}}, "ground_state": {"method": "r²SCAN+U", "program": "our DFT code", "energy_above_hull_meV_per_atom": 22, "magnetic_order": "antiferromagnetic"}, "notes_on_the_results": {"notes": ["The remaining notes are on the crystal's structure and ground state.", "The electrons with a U may settle in several states, and this is the lowest that a search found in this cell."]}, "run_times": {"this_property": ["Our DFT code, r²SCAN+U single point with density of states, 2 runs (64 atoms, 36 k-points, 200-point k-mesh for the density of states, spin-polarised): 14 to 15 min each on 16 vCPUs (AMD EPYC).", "Of these, the runs added for the analysis of the shells (methods run: r²SCAN+U) used 3.8 vCPU-hours.", "Of these, the runs added for the analysis of the band edges (methods run: r²SCAN+U) used 3.9 vCPU-hours.", "A calculation may also rest on runs that weren't added for it."]}}